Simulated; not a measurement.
{"formula": "Hf6Zn6N", "space_group": "Fd-3m", "property": "relaxed structure and formation energy", "method": {"name": "r²SCAN", "program": "dft", "known_error": "On alloys and other crystals with few anions or none in our tests, it missed measured formation enthalpies by 0.05 eV per atom and volumes by 1.5% on average. Its competing phases and elements may have used any of our builds. Put on one zero, their energies agreed within 0.13 meV per atom in nine of ten, but about one magnetic run in fifty ended in another state."}, "notes": ["A learned potential took the relaxation's first steps, and DFT finished it. No distortion of lower symmetry was looked for, except any that an order of spins or orbitals brings, so the crystal may be unstable against one.", "The values with spin–orbit coupling rest on a further run, with no atom moved and the spins started along c. All the others leave it out.", "The hull is built from a list of measured and predicted phases of these elements, in the same method. Most of those were relaxed by a learned potential and then loosely by DFT, which in a few left the potential's cell as it was.", "In our tests the cohesive energies of 22 transition metals missed by 0.4 eV per atom on average, and a compound carries its elements' errors in proportion.", "The states at the Fermi level are averaged over about 0.1 eV.", "A label such as Zn1 counts that element's sites, in the structure's order.", "The formation energy is relative to hcp Hf, hcp Zn and N₂ molecules.", "Our list of phases has no other structure of this formula, so none was compared.", "The relaxed crystal is itself among the listed phases, one from the Materials Project."], "caution": "Some of these results are doubtful; see the notes after them.", "values": {"formation_energy_eV_per_atom": -0.553, "energy_above_hull_meV_per_atom": 0, "cohesive_energy_eV_per_atom": 4.54, "band_gap_eV": 0.0, "states_at_fermi_level_per_eV_per_atom": 0.8, "unenhanced_sommerfeld_coefficient_mJ_per_K2_per_mol_of_atoms": 1.89, "density_g_per_cm3": 11.64, "volume_Å3_per_atom": 16.21, "magnetic_order": "ferromagnetic", "kind_of_order_is_decided_in_this_method": false, "net_moment_μB_per_formula_unit": 1.31, "formation_energy_with_spin_orbit_eV_per_atom": -0.553, "band_gap_with_spin_orbit_eV": 0.0, "states_at_fermi_level_with_spin_orbit_per_eV_per_atom": 0.82, "dimensions_of_bonding": 3, "is_polar": false, "nearest_neighbours_Å": {"Hf–N": 2.26, "Zn–Zn": 2.56}, "neighbours": {"Hf": "1 N at 2.26 Å, 6 Zn (2 at 2.85 and 4 at 3.04 Å) and 8 Hf (4 at 3.14 and 4 at 3.20 Å)", "Zn1": "6 Zn at 2.56 Å and 6 Hf at 3.04 Å [icosahedron]", "Zn2": "6 Zn (3 at 2.56 and 3 at 2.74 Å) and 6 Hf (3 at 2.85 and 3 at 3.04 Å)", "N": "6 Hf at 2.26 Å [NHf₆ octahedron]"}, "lowest_mixture_of_other_formulas": [{"formula": "HfZn2", "space_group": "Fd-3m", "share_of_atoms": 0.415, "formation_energy_eV_per_atom": -0.288, "structure_is_from": "the Materials Project"}, {"formula": "Hf3ZnN", "space_group": "Cmcm", "share_of_atoms": 0.385, "formation_energy_eV_per_atom": -0.98, "structure_is_from": "the Materials Project"}, {"formula": "Hf6Zn7", "space_group": "R-3m", "share_of_atoms": 0.2, "formation_energy_eV_per_atom": -0.256, "structure_is_from": "OQMD"}], "energy_above_that_mixture_meV_per_atom": -6}, "structure": {"origin_choice": 2, "cell": {"a": 11.902}, "sites": [["Hf", "48f", 0.4347, 0.125, 0.125], ["Zn", "16c", 0, 0, 0], ["Zn", "32e", 0.2065, 0.2065, 0.2065], ["N", "8b", 0.375, 0.375, 0.375]], "relaxed_in": "r²SCAN", "before_relaxation": {"source": "a calculated one from the Materials Project", "space_group": "Fd-3m", "origin_choice": 2, "cell": {"a": 11.891}, "sites": [["Hf", "48f", 0.435, 0.125, 0.125], ["Zn", "16c", 0, 0, 0], ["Zn", "32e", 0.2067, 0.2067, 0.2067], ["N", "8b", 0.375, 0.375, 0.375]]}}, "notes_on_the_results": {"notes": ["The magnetic order is undecided, since the lowest states are too close to rank with confidence. DFT often gives a metal weak moments that the real one lacks, so this one's may not be real."]}, "run_times": {"relaxation_and_ground_state": ["The learned potential PET-MAD, first guess at the structure, which DFT may not use (26 atoms): 10 s on 4 vCPUs (AMD EPYC).", "r²SCAN single point, 8 runs (26 atoms): from 12 s (5×5×5 k-mesh, light settings) to 2.7 min (5×5×5 k-mesh, spin-polarised, light settings) on 4 vCPUs, summing to 10 min.", "r²SCAN single point, 6 runs: from 10 s (26 atoms, 6×6×6 k-mesh) to 3.1 min (52 atoms, 64 k-points, spin-polarised, light settings) on 16 vCPUs, summing to 5.5 min.", "r²SCAN relaxation (26 atoms, 5×5×5 k-mesh, spin-polarised, 4 steps): 4 s on one H100 GPU.", "r²SCAN relaxation (26 atoms, 5×5×5 k-mesh, 4 steps): 9 s on 16 vCPUs (AMD EPYC).", "r²SCAN single point with band energies (26 atoms, 6×6×6 k-mesh, bands at 29 k-points, spin-polarised): 4 s on one H100 GPU.", "r²SCAN single point with density of states (26 atoms, 4×4×4 k-mesh, 8×8×8 k-mesh for the density of states, spin-polarised): 4 s on one H100 GPU.", "r²SCAN+SOC single point with density of states (26 atoms, 4×4×4 k-mesh, 8×8×8 k-mesh for the density of states): 46 s on one H100 GPU.", "Together these used 2.2 vCPU-hours and 58 s of an H100."]}}